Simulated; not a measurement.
{"formula": "MoFeGa", "space_group": "P-62m", "property": "plasma frequency and Fermi velocity", "method": {"name": "r²SCAN", "program": "The DFT code and BoltzTraP2 26.3.1", "known_error": "In our tests on 28 metals, its plasma frequencies missed the measured ones by 13% in the median and were mostly too high, most of all in the magnets Fe and FeSn, at 1.7 and 2.6 times the measured."}, "notes": ["BoltzTraP2 interpolated the bands from 741 irreducible k-points. The sums over the Fermi surface are at 300 K, without spin–orbit coupling. The plasma frequency is Drude's, unscreened. All electrons are taken to have one mean free path λ, which isn't calculated. Correlations that make electrons heavier are left out.", "These are the figures of the magnetic order that is given, and can change much with that order.", "The remaining notes are on the crystal's structure and ground state.", "r²SCAN puts the magnetic metals Cr, Fe and Co too low in energy beside many of their compounds, so one that has been made can seem unstable, most of all where that element is among its competing phases.", "r²SCAN can give a metal moments that are too large, or that the real one lacks, and can choose the wrong order."], "caution": "The crystal's structure or ground state is in some doubt; see the notes after the results.", "structure": {"cell": {"a": 7.143, "c": 2.785}, "sites": [["Mo", "3f", 0.3575, 0, 0], ["Fe", "1a", 0, 0, 0], ["Fe", "2d", "1/3", "2/3", 0.5], ["Ga", "3g", 0.696, 0, 0.5]], "relaxed_in": "r²SCAN", "starting_structure": "a calculated one from the Alexandria database"}, "values": {"plasma_frequency_eV": 1.92, "rms_fermi_velocity_1e5_m_per_s": 2.06, "resistivity_times_mean_free_path_1e-16_ohm_m2": 29.5, "lowest_plasma_frequency_eV": 1.84, "highest_plasma_frequency_eV": 2.06, "resistivity_times_mean_free_path_along_best_axis_1e-16_ohm_m2": 24.3, "resistivity_times_mean_free_path_along_worst_axis_1e-16_ohm_m2": 33.1}, "ground_state": {"method": "r²SCAN", "program": "dft", "energy_above_hull_meV_per_atom": 186, "magnetic_order": "antiferromagnetic"}, "notes_on_the_results": {"notes": ["The plasma frequency is 1.84 eV in the ab plane and 2.06 along c, with a root mean square of 1.92. On their own k-mesh, these sums have 0.45 states per eV and atom at the Fermi level.", "The resistivity times λ is 33.1 × 10⁻¹⁶ Ω m² in the ab plane and 24.3 along c, with a harmonic mean of 29.5.", "The remaining notes are on the crystal's structure and ground state.", "In its magnetic order, a distortion shifts atoms by up to 0.08 Å, which is averaged out in the structure that is given."]}, "run_times": {"this_property": ["r²SCAN single point with band energies, 8 runs (18 atoms, 441 k-points, spin-polarised): from 69 s (bands at 44 k-points) to 5.2 min (bands at 370 k-points) on 16 vCPUs, summing to 21 min.", "BoltzTraP2, band interpolation and Boltzmann transport, 4 runs (18 atoms, 18 bands): from 10 s (44 irreducible k-points) to 15 s (741 irreducible k-points) on 4 vCPUs (AMD EPYC), summing to 46 s.", "Together these used 5.8 vCPU-hours."]}}